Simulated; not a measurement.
{"formula": "K3Ta2AsS11", "space_group": "Cc", "property": "relaxed structure and ground state", "method": {"name": "vdW-DF3-opt2", "program": "VASP 6.6.1", "in_general": "The crystal is relaxed with density functional theory in VASP, a plane-wave PAW code, using vdW-DF3-opt2, a nonlocal van der Waals functional, with spin. DFT starts from a learned potential's guess (PET-MAD or PET-OMat) where that lies near the starting structure, and from the starting structure too where the guess goes far. A few collinear magnetic orders are tried wherever a moment survives, and the relaxation keeps the starting symmetry unless such an order lowers it. All this is at 0 K, for perfectly ordered crystals, without zero-point energy, spin–orbit coupling or a Hubbard U. VASP gives the energies, forces and stresses, and our own optimiser moves the atoms and the cell, with the stress corrected for the finite cutoff."}, "structure": {"cell": {"a": 14.275, "b": 12.328, "c": 9.427, "beta": 100.26}, "sites": [["K", "4a", 0, 0.0675, 0], ["K", "4a", 0.1222, 0.4165, 0.7569], ["K", "4a", 0.2438, 0.0748, 0.6634], ["Ta", "4a", 0.2003, 0.2298, 0.2777], ["Ta", "4a", 0.3865, 0.2922, 0.0914], ["As", "4a", 0.463, 0.1506, 0.8218], ["S", "4a", 0.0381, 0.1688, 0.6815], ["S", "4a", 0.0942, 0.309, 0.069], ["S", "4a", 0.1186, 0.3498, 0.4298], ["S", "4a", 0.1293, 0.0774, 0.3321], ["S", "4a", 0.2026, 0.2061, 0.0172], ["S", "4a", 0.3004, 0.4639, 0.0365], ["S", "4a", 0.3082, 0.4092, 0.2479], ["S", "4a", 0.3356, 0.2475, 0.4812], ["S", "4a", 0.3683, 0.1605, 0.3039], ["S", "4a", 0.397, 0.3168, 0.8327], ["S", "4a", 0.3984, 0.0951, 0.0182]], "relaxed_in": "vdW-DF3-opt2", "starting_structure": "a measured one from the Crystallography Open Database", "before_relaxation": {"space_group": "Cc", "cell": {"a": 14.257, "b": 12.415, "c": 9.451, "beta": 100.12}, "sites": [["K", "4a", 0, 0.0671, 0], ["K", "4a", 0.1236, 0.4172, 0.7559], ["K", "4a", 0.2477, 0.0752, 0.6657], ["Ta", "4a", 0.2015, 0.2287, 0.2781], ["Ta", "4a", 0.3895, 0.2894, 0.094], ["As", "4a", 0.4659, 0.1484, 0.8279], ["S", "4a", 0.0386, 0.1686, 0.6828], ["S", "4a", 0.0967, 0.3052, 0.0686], ["S", "4a", 0.1202, 0.3489, 0.4289], ["S", "4a", 0.1321, 0.0787, 0.3321], ["S", "4a", 0.2045, 0.2043, 0.0201], ["S", "4a", 0.3028, 0.4581, 0.035], ["S", "4a", 0.3089, 0.4073, 0.2439], ["S", "4a", 0.336, 0.2475, 0.4804], ["S", "4a", 0.3691, 0.1612, 0.3073], ["S", "4a", 0.3999, 0.3108, 0.8359], ["S", "4a", 0.4057, 0.0947, 0.0237]]}}, "values": {"volume_Å3_per_atom": 24.01, "density_g_per_cm3": 3.69, "formation_energy_eV_per_atom": -0.904, "band_gap_eV": 1.74, "least_direct_gap_eV": 1.81, "magnetic_order": "none"}, "measured": ["Measured at 100 K: a = 14.257 Å, b = 12.415 Å, c = 9.451 Å and β = 100.12° (Bera et al., Journal of the American Chemical Society, 2008; COD 4101693). The relaxed volume is 0.9% smaller. In the measured cell, the relaxed fractional coordinates put every atom within 0.08 Å of its measured place."], "notes_on_the_results": {"notes": ["Relaxed K₃Ta₂AsS₁₁: space group Cc, 34 atoms in the primitive cell, 24.01 Å³ per atom, 3.69 g/cm³", "Neighbours: K1 has 11 S at 3.18 to 3.96 Å, 1 Ta at 3.92 Å and 1 K at 3.96 Å [1 more S at 4.12 Å]. K2 has 11 S at 3.18 to 3.85 Å and 1 As at 3.79 Å [1 more S at 4.05 Å]. K3 has 10 S at 3.11 to 3.87 Å and 1 As at 3.35 Å [2 more S at 4.23 to 4.26 Å]. Ta1 has 7 S at 2.24 to 2.74 Å [distorted TaS₇ pentagonal bipyramid]. Ta2 has 7 S at 2.23 to 2.80 Å [distorted TaS₇ pentagonal bipyramid]. As has 3 S (2 at 2.27 and 1 at 2.31 Å) and 2 K at 3.35 and 3.79 Å. S1 and S4 have 1 Ta at 2.23 to 2.24 Å and 4 K at 3.11 to 3.38 Å. S2 has 1 S at 2.12 Å, 1 Ta at 2.46 Å (S–S–Ta 65°) and 3 K (1 at 3.28, 1 at 3.31 and 1 at 3.81 Å). S3 has 1 As at 2.27 Å, 1 Ta at 2.49 Å (As–S–Ta 105°) and 2 K at 3.18 and 3.31 Å. S5 has 1 S at 2.12 Å, 2 Ta at 2.48 and 2.80 Å and 4 K at 3.34 to 3.85 Å. S6 and S8 have 1 S at 2.09 to 2.11 Å, 1 Ta at 2.46 to 2.48 Å (S–S–Ta 65 to 66°) and 2 K at 3.16 to 3.37 Å. S7 has 1 S at 2.09 Å, 2 Ta at 2.47 and 2.74 Å and 2 K at 3.30 and 3.43 Å. S9 has 1 S at 2.11 Å, 2 Ta at 2.52 and 2.63 Å and 2 K at 3.53 and 3.85 Å. S10 has 1 As at 2.27 Å, 1 Ta at 2.49 Å (As–S–Ta 92°) and 4 K at 3.66 to 4.05 Å. S11 has 1 As at 2.31 Å, 1 Ta at 2.54 Å (As–S–Ta 89°) and 3 K (1 at 3.49, 1 at 3.57 and 1 at 3.67 Å). The shortest Ta–Ta distance is 3.52 Å.", "Formation energy: −0.904 eV per atom, from bcc K (space group Im-3m), bcc Ta (space group Im-3m), grey As (space group R-3m) and orthorhombic S₈ (space group Fddd).", "Magnetism: no moments survive from a start with parallel spins.", "Band gap (vdW-DF3-opt2): 1.74 eV, indirect, from a point near k = (0, 0.67, 0) to a point near k = (0.85, 0, −0.58). The least direct gap is 1.81 eV, at a point near k = (0.73, 0.13, −0.57). Here k is in the reciprocal axes of the conventional cell."]}, "run_times": {"this_calculation": ["The learned potential PET-MAD, first guess at the structure, which DFT may not use (34 atoms): 16 s on 4 vCPUs (AMD EPYC).", "VASP, vdW-DF3-opt2 single point, 2 runs (34 atoms): 3.3 min (9 k-points, spin-polarised, light settings) and 4.9 min (30 k-points) on 32 vCPUs (Intel Xeon).", "The learned potential PET-OMat, finite-difference Hessian to precondition DFT's relaxation (34 atoms): 22 s on 4 vCPUs (AMD EPYC).", "VASP, vdW-DF3-opt2 relaxation (34 atoms, 9 k-points, 5 steps): 14 min on 32 vCPUs (AMD EPYC).", "VASP, vdW-DF3-opt2 single point with band energies (34 atoms, 12 k-points, bands at 167 k-points): 30 min on 32 vCPUs (Intel Xeon).", "Together these used 28 vCPU-hours."]}}